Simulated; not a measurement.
{"formula": "KTl2Zn2F7", "space_group": "I4/mmm", "property": "orbital make-up of the electronic states", "method": {"name": "r²SCAN, with Löwdin's projections of the states", "program": "our DFT code", "known_error": "In our tests on 61 crystals, our DFT code and VASP agreed within 0.05 eV on a centre and 1 point on a share nine times in ten, but another choice of orbitals often changes a share by 10 to 60% of itself, and typically moves a centre by 0.1 eV, or by 0.3 for an early metal's d and 0.7 for a metal's p."}, "notes": ["Our DFT code projects the states on free atoms' orbitals, made orthogonal by Löwdin's method, and our own script averages over energy, so counts and shares are approximate.", "A shell's centre is the mean energy of the middle 80% of its filled states, over all its element's atoms, and its marks are the means around their 10% and 90% points. Its count includes its share of the bonds, so a formally empty shell has one too.", "What a shell has below the lowest energy that is counted, as in the 2s bands of N, O and F, is left out, so its count can be short.", "In our tests against measurement (in arXiv:1505.05245 and arXiv:2007.11150), r²SCAN put the d states of Zn and Cd 1.6 to 3.2 eV too high.", "Energies are from the valence-band top, and states are counted down to −12 eV, or −17 for K 3p, Tl 6s and Zn 3d. A shell may have gaps between its marks, so its centre is a mean and needn't be a level. Weight in a distant band can pull a mark far out, and the centre too.", "The shares of the highest filled and the lowest empty state are means over any states that are degenerate with them. Those within 0.3 eV can differ, since a flatter band nearby can outweigh that state.", "The rest of the states lies in shells that aren't named, such as most elements' outer s, or in no orbital, as between the atoms. Most metals' empty p shells aren't projected on, so their neighbours' counts and shares take in part of that weight.", "These states are calculated without spin–orbit coupling, which would split Tl 6p.", "The remaining notes are on the crystal's structure and ground state.", "Without spin–orbit coupling, the gap in r²SCAN of a halide of Tl or Pb is typically about 10% too narrow.", "With spin–orbit coupling a gap in r²SCAN is usually too narrow, so it needn't be nearer the real one than the gap without."], "values": {"filled_shells": {"K 3p": {"electrons_per_atom": 6.0, "centre_eV": -10.9, "lower_mark_eV": -11.0, "upper_mark_eV": -10.8}, "Tl 6s": {"electrons_per_atom": 1.8, "centre_eV": -2.2, "lower_mark_eV": -4.8, "upper_mark_eV": -0.3}, "Tl 6p": {"electrons_per_atom": 0.5, "centre_eV": -3.08, "lower_mark_eV": -4.7, "upper_mark_eV": -1.4}, "Zn 3d": {"electrons_per_atom": 10.0, "centre_eV": -3.44, "lower_mark_eV": -5.1, "upper_mark_eV": -1.4}, "F 2p": {"electrons_per_atom": 5.7, "centre_eV": -2.82, "lower_mark_eV": -5.0, "upper_mark_eV": -1.2}}, "shares_within_0.3_eV_of_the_valence_band_top_percent": {"F 2p": 52, "Tl 6s": 29, "Zn 3d": 17, "Tl 6p": 1, "the rest": 1}, "shares_within_0.3_eV_of_the_conduction_band_bottom_percent": {"Tl 6p": 80, "F 2p": 7, "Tl 6s": 3, "the rest": 10}, "shares_of_the_highest_filled_state_percent": {"F 2p": 52, "Tl 6s": 35, "Zn 3d": 11, "the rest": 1}, "shares_of_the_lowest_empty_state_percent": {"Tl 6p": 81, "F 2p": 7, "Tl 6s": 1, "the rest": 11}}, "structure": {"cell": {"a": 4.077, "c": 22.045}, "sites": [["K", "2a", 0, 0, 0], ["Tl", "4e", 0, 0, 0.1849], ["Zn", "4e", 0, 0, 0.4082], ["F", "2b", 0, 0, 0.5], ["F", "4e", 0, 0, 0.3178], ["F", "8g", 0, 0.5, 0.0901]], "relaxed_in": "r²SCAN", "starting_structure": "a calculated one, made by putting other elements into a structure from the Materials Project or the Crystallography Open Database and relaxing it with the learned potential PET-OMat"}, "ground_state": {"method": "r²SCAN", "program": "our DFT code", "energy_above_hull_meV_per_atom": 0, "magnetic_order": "none"}, "notes_on_the_results": {"notes": ["The highest energy at which K 3p holds most of the states is −10.80 eV, and the next band begins 1.65 eV above that."]}, "run_times": {"this_property": ["Our DFT code, r²SCAN single point with density of states (12 atoms, 6×6×6 k-mesh, 14×14×14 k-mesh for the density of states): 23 s on 16 vCPUs (Intel Xeon)."]}}